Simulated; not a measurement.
{"material": "amorphous Sn₅₂In₂₄Mg₂₄ oxide", "family": "amorphous oxide semiconductors", "design": {"base": "Sn", "second": "In", "second_percent": 24, "third": "Mg", "third_percent": 24, "fourth": null, "fourth_percent": 0}, "nominal_atomic_percent": {"In": 9.09, "Mg": 9.09, "O": 62.12, "Sn": 19.7}, "method": "One cell of this glass, which learned potentials quenched from the melt and DFT then relaxed. One cell's values scatter about the glass's. Springs kept the hot anions from pairing. So fast a quench leaves more disorder than a real glass has, and the composition may really crystallise or unmix. VASP then calculated the cells in r²SCAN+rVV10 at one k-point, without spin. A cell counts as relaxed if no force is over 0.15 eV/Å. A learned potential proposes how the ions follow a strain or a field, and directions in which it slides are pinned. That can leave one cell's modulus a fifth too high. The moduli are Voigt's averages, an upper bound. Neighbours are counted within 1.32 times the cation's usual distance to its three nearest anions, and their means are over the cations. The mean bond length averages each kind of bond's median. The formation energy is from the elements' crystals and molecules, whose runs had their own cutoff and k-meshes, with no correction. The electrons' responses are plain r²SCAN's. ε∞ is from our DFT code, by perturbation theory on a 3×3×3 mesh, with the cells as VASP had relaxed them. The ions' part of κ is VASP's, with Born charges from a finite field at one k-point. The spectrum is VASP's, of independent electrons on a 3×3×3 mesh, with the empty bands raised by HSE06's shift. Tauc's line is fitted where α is 30,000 to 200,000 per cm, and no gap is given where it ends well below the cells' lowest transitions. The index is at 633 nm, from our DFT code's ε∞, with that spectrum's dispersion.", "check_against_measurements": {"summary": "Against measurements on dense films and bulk glasses of oxides and oxynitrides, this method's mean error, and its root-mean-square error in a change, were: density 1% low and 5% (45 cases); Young's modulus 18% low and 21% (29 cases); index 1% high and 3% (34 cases); dielectric constant κ 3% low and 37% (76 cases); Tauc gap 13% low and 23% (31 cases, and 1 with no value). Over amorphous materials of all sorts, they were 1% high and 2% for 50 bond lengths, and 1% high and 13% for 53 coordination numbers. No formation energy or thermal conductivity was compared. Those cases had ε∞ from VASP's finite field at one k-point, so the index and κ with our DFT code's ε∞ haven't been compared with measurements.", "properties": {"density": {"bar": "met", "least_change_taken_as_resolved": "12%"}, "Young's modulus": {"bar": "missed, with an error in a change of 21% (23% among films), against a bar of 11% and 64% for predicting no change", "least_change_taken_as_resolved": "26%"}, "refractive index": {"bar": "missed, with an error in a change of 4.1% among films, against a bar of 3.5% and 19% for predicting no change", "least_change_taken_as_resolved": "7%"}, "dielectric constant κ": {"bar": "missed, with an error in a change of 37% (45% among films), against a bar of 15% and 90% for predicting no change", "least_change_taken_as_resolved": "57%"}, "mean bond length": {"bar": "missed, with an error in a change of 2.7% among films, against a bar of 2% and 22% for predicting no change", "least_change_taken_as_resolved": "4%"}, "mean coordination number": {"bar": "missed, with an error in a change of 13% (15% among films), against a bar of 10% and 69% for predicting no change", "least_change_taken_as_resolved": "17%"}}}, "atoms_in_the_cell": {"In": 8, "Mg": 9, "O": 61, "Sn": 20}, "density_g_per_cm3": 5.963, "youngs_modulus_gpa": 110.845, "mean_coordination": 5.514, "mean_bond_length_angstrom": 2.077, "formation_energy_ev_per_atom": -1.973, "static_dielectric_constant": 14.327, "refractive_index": 2.048, "bulk_modulus_gpa": 101.457, "shear_modulus_gpa": 42.053, "electronic_dielectric_constant": 4.006, "hse06_gap_between_levels_at_gamma_ev": 2.658, "failures": [], "structure_from_the_learned_potential": {"cubic_cell_side_angstrom": 10.779, "positions_angstrom": {"In": [[6.566, 9.507, 5.396], [8.098, 3.974, 5.501], [1.757, 4.725, 7.025], [7.145, 1.705, 8.425], [10.451, 9.175, 4.877], [4.755, 8.086, 0.702], [10.694, 5.933, 3.977], [10.261, 1.728, 6.436]], "Mg": [[1.429, 0.545, 3.61], [0.397, 3.259, 1.833], [7.348, 5.972, 2.681], [1.818, 5.685, 1.127], [3.232, 2.868, 1.312], [6.654, 10.763, 0.318], [9.283, 5.12, 0.698], [4.138, 2.1, 8.841], [2.041, 8.78, 2.51]], "O": [[10.067, 10.415, 6.649], [4.124, 1.981, 4.09], [6.775, 0.77, 3.883], [8.531, 7.954, 7.897], [0.425, 3.047, 7.794], [2.062, 6.882, 7.251], [5.69, 8.406, 7.064], [10.525, 7.285, 5.633], [0.823, 9.009, 8.879], [9.947, 3.354, 10.236], [3.663, 9.314, 10.04], [3.386, 9.404, 7.42], [6.977, 5.721, 6.384], [8.226, 8.523, 4.943], [6.632, 0.347, 6.794], [3.437, 4.02, 5.879], [7.554, 4.441, 1.467], [8.431, 10.776, 1.384], [6.544, 9.102, 9.89], [7.375, 1.921, 10.604], [1.754, 2.267, 2.748], [0.194, 7.976, 2.983], [8.464, 5.551, 9.643], [9.193, 8.777, 10.23], [1.695, 3.81, 0.448], [1.75, 9.756, 5.036], [2.871, 10.511, 2.525], [5.789, 7.059, 2.242], [4.217, 6.712, 4.975], [9.069, 2.284, 4.802], [8.902, 0.505, 9.084], [8.594, 5.686, 4.231], [0.478, 1.117, 10.663], [2.889, 4.632, 2.868], [4.526, 5.84, 7.577], [5.746, 6.658, 10.098], [1.439, 1.639, 5.432], [5.76, 4.833, 3.876], [3.967, 1.302, 6.993], [6.195, 3.164, 6.149], [10.774, 5.117, 2.115], [0.383, 6.751, 0.142], [3.082, 7.236, 1.968], [10.288, 0.012, 3.631], [4.772, 10.3, 4.78], [0.95, 4.448, 5.063], [4.493, 4.499, 0.719], [8.495, 7.037, 1.19], [9.489, 5.119, 6.665], [9.491, 2.356, 1.943], [2.951, 3.762, 8.688], [8.576, 2.831, 7.501], [1.613, 0.673, 8.335], [1.057, 9.391, 0.865], [5.074, 1.925, 1.506], [2.968, 6.437, 10.132], [5.534, 9.847, 1.599], [5.643, 3.469, 9.337], [0.54, 5.375, 8.656], [2.96, 1.54, 10.38], [5.505, 0.694, 9.295]], "Sn": [[5.382, 1.436, 5.564], [5.121, 9.697, 8.56], [9.685, 9.565, 8.425], [8.588, 6.875, 6.111], [1.362, 2.713, 9.616], [5.216, 4.964, 5.833], [8.664, 1.045, 3.189], [9.307, 1.421, 0.145], [3.823, 7.582, 6.695], [1.347, 7.092, 9.18], [1.95, 10.482, 10.182], [6.19, 3.371, 0.617], [2.441, 3.25, 4.329], [4.408, 5.162, 9.512], [4.338, 5.971, 2.98], [2.365, 0.153, 6.547], [4.711, 0.366, 2.821], [9.575, 4.353, 8.487], [7.667, 7.366, 9.913], [10.185, 8.207, 1.11]]}}, "structure_relaxed_by_dft": {"cubic_cell_side_angstrom": 10.771, "positions_angstrom": {"In": [[6.566, 9.482, 5.409], [8.083, 3.968, 5.489], [1.753, 4.72, 7.022], [7.138, 1.708, 8.411], [10.448, 9.16, 4.876], [4.733, 8.071, 0.709], [10.693, 5.93, 3.973], [10.254, 1.729, 6.432]], "Mg": [[1.434, 0.542, 3.6], [0.389, 3.261, 1.842], [7.349, 5.973, 2.671], [1.799, 5.688, 1.126], [3.223, 2.868, 1.319], [6.681, 10.728, 0.308], [9.275, 5.125, 0.69], [4.135, 2.098, 8.83], [2.036, 8.765, 2.511]], "O": [[10.078, 10.409, 6.643], [4.104, 1.96, 4.098], [6.764, 0.796, 3.857], [8.525, 7.953, 7.875], [0.426, 3.042, 7.794], [2.064, 6.875, 7.247], [5.683, 8.397, 7.069], [10.532, 7.273, 5.641], [0.821, 9.011, 8.874], [9.922, 3.362, 10.236], [3.655, 9.308, 10.037], [3.375, 9.386, 7.42], [6.967, 5.721, 6.384], [8.23, 8.517, 4.938], [6.658, 0.35, 6.771], [3.438, 4.009, 5.885], [7.544, 4.447, 1.448], [8.456, 10.743, 1.383], [6.549, 9.105, 9.857], [7.36, 1.9, 10.61], [1.746, 2.263, 2.745], [0.188, 7.979, 2.984], [8.467, 5.566, 9.621], [9.181, 8.773, 10.211], [1.687, 3.812, 0.453], [1.758, 9.744, 5.022], [2.874, 10.495, 2.506], [5.779, 7.053, 2.246], [4.2, 6.701, 4.962], [9.062, 2.282, 4.795], [8.892, 0.509, 9.071], [8.589, 5.686, 4.223], [0.472, 1.12, 10.645], [2.879, 4.619, 2.876], [4.528, 5.842, 7.576], [5.738, 6.661, 10.088], [1.441, 1.636, 5.432], [5.758, 4.813, 3.879], [3.98, 1.279, 6.987], [6.184, 3.153, 6.155], [10.757, 5.117, 2.109], [0.381, 6.775, 0.149], [3.066, 7.216, 1.969], [10.28, 0.02, 3.646], [4.782, 10.273, 4.77], [0.947, 4.44, 5.062], [4.487, 4.502, 0.73], [8.479, 7.037, 1.185], [9.484, 5.109, 6.655], [9.474, 2.358, 1.94], [2.956, 3.764, 8.687], [8.567, 2.833, 7.496], [1.63, 0.674, 8.333], [1.051, 9.401, 0.876], [5.055, 1.941, 1.529], [2.967, 6.44, 10.124], [5.537, 9.834, 1.58], [5.643, 3.47, 9.333], [0.536, 5.373, 8.659], [2.965, 1.54, 10.385], [5.501, 0.699, 9.281]], "Sn": [[5.388, 1.426, 5.549], [5.104, 9.694, 8.556], [9.677, 9.562, 8.414], [8.59, 6.863, 6.101], [1.365, 2.717, 9.607], [5.211, 4.956, 5.833], [8.659, 1.042, 3.184], [9.299, 1.427, 0.14], [3.823, 7.572, 6.685], [1.343, 7.095, 9.176], [1.948, 10.481, 10.185], [6.179, 3.358, 0.625], [2.436, 3.24, 4.336], [4.409, 5.16, 9.511], [4.335, 5.95, 2.972], [2.365, 0.147, 6.54], [4.717, 0.356, 2.81], [9.568, 4.35, 8.478], [7.657, 7.367, 9.898], [10.158, 8.229, 1.116]]}}, "run_times": ["r²SCAN response to a field in our DFT code, 4 runs (98 to 103 atoms): 24 to 41 s each on one H100."]}